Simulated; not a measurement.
{"formula": "YbPd5Ga2", "space_group": "I4/mmm", "property": "Bader charges", "method": {"name": "r²SCAN, with Bader's analysis of the density", "program": "our DFT code", "known_error": "In our tests on over 100 crystals, our DFT code's and VASP's mean charges of an element differed by 0.01 e in the median, and by about 0.3 e at most, in perchlorates, where our DFT code's match a calculation with all the electrons."}, "notes": ["A Bader charge is not an oxidation state: in a salt it's usually smaller, and in an alloy it also counts how the atoms share the space.", "Our own script averages the atoms' charges, and gives any maximum of the density on a bond between two like atoms of a non-metal or metalloid to those atoms.", "Electrons between the atoms, as in an electride, count as an atom's unless the density has a maximum there.", "The values leave out spin–orbit coupling.", "The remaining notes are on the crystal's structure and ground state.", "r²SCAN binds trivalent Yb too weakly, by about 0.6 eV for each Yb atom beyond its usual error, and divalent YbCl₂ by 0.4, in our tests against measurement. It also puts Yb's filled 4f levels too high, which narrows the gap of a compound of divalent Yb or closes it.", "r²SCAN can give a metal moments that are too large, or that the real one lacks, and can choose the wrong order."], "caution": "The crystal's structure or ground state is in some doubt; see the notes after the results.", "values": {"mean_charges_e": {"Yb": 1.51, "Pd": -0.56, "Ga": 0.64}, "mean_basin_volumes_Å3": {"Yb": 14.0, "Pd": 17.9, "Ga": 11.3}}, "structure": {"cell": {"a": 4.127, "c": 14.804}, "sites": [["Yb", "2a", 0, 0, 0], ["Pd", "2b", 0, 0, 0.5], ["Pd", "8g", 0, 0.5, 0.1437], ["Ga", "4e", 0, 0, 0.2536]], "relaxed_in": "r²SCAN", "starting_structure": "a guess, made by putting other elements into another crystal's structure, and relaxing or resizing it with learned potentials"}, "ground_state": {"method": "r²SCAN", "program": "our DFT code", "energy_above_hull_meV_per_atom": 20, "magnetic_order": "antiferromagnetic", "kind_of_order_is_decided_in_this_method": false}, "notes_on_the_results": {"notes": ["The remaining notes are on the crystal's structure and ground state.", "The magnetic order is undecided, since the lowest states are too close to rank with confidence."]}, "run_times": {"this_property": ["Our DFT code, r²SCAN single point with Bader charges (16 atoms, 392 k-points, spin-polarised): 1.9 min on 16 vCPUs (Intel Xeon)."]}}